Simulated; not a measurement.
{"formula": "LaTaO4", "space_group": "P2_1/c", "property": "point defect", "of": {"defect": "interstitial Ta"}, "method": {"name": "DD-RSH-CAM supercell at one k-point, with the atoms held where r²SCAN left them after a search in PBEsol, and corrected for its size", "program": "VASP 6.6.1, with our DFT code for the band gap and the permittivities, and pydefect 0.10.1 for the correction", "known_error": "This sort of defect wasn't checked systematically, but donors' levels deeper than 0.1 eV were 0.4 eV from measured ones on average, and anion vacancies' 0.2 eV."}, "notes": ["Charges from +5 to +1 were calculated, in a supercell of 48 atoms whose images lie 9.5 Å apart. There, at one mean-value k-point, away from Γ, VASP relaxed 13 defect structures with PBEsol, and then, with r²SCAN, the best at each charge that the defect held. A relaxation stops, often at its first step in the second functional, once it is predicted to gain under 4 meV more in the first or 8 meV in the second, and that gain is counted. One that runs out of steps may have up to 50 meV left. The size correction (after Kumagai and Oba) uses a static permittivity of 28 to 120 by axis.", "VASP then ran DD-RSH-CAM on five of the defect's structures and on the perfect cell, with the atoms held. Those are the states that were stable in r²SCAN or might become so, with any other spin that lay lowest in PBEsol but that neither of the two could hold, and the hybrid hasn't tested any other charge. The valence-band top is the perfect cell's highest level, moved by r²SCAN's step from its k-point to the true top, and the gap of 6.2 eV is DD-RSH-CAM's by our DFT code. These values leave out spin–orbit coupling, which narrows the ground state's gap by 0.05 eV. DD-RSH-CAM's share of exact exchange falls from 100% at short range to 21% at long range, which is the inverse of the crystal's electronic permittivity, and is half way between at 0.3 Å. Where a band edge is made of d levels whose shell isn't full, DD-RSH-CAM's gap can be far too wide: by 1 to 3 eV in the monoxides from MnO to NiO (Liu et al., 2020, J. Phys.: Condens. Matter 32, 015502). In our tests it is 0.7 eV too wide in TiO₂, whose shell is empty, and in LiCoO₂, whose cobalt has no moment, it is 6.5 eV where HSE06 gives 4.2.", "Only its likeliest places were calculated, so a lower one may have been missed. Only the nearest neighbours are listed, so longer bonds may be left out.", "The remaining notes are on the crystal's structure and ground state.", "In a wide-gap oxide of Ti, V, Nb, Ta, Mo or W, the gap in r²SCAN is typically 0 to 15% below the measured edge of absorption, by our tests."], "caution": "Some of these results are doubtful; see the notes after them.", "structure": {"cell": {"a": 7.67, "b": 5.576, "c": 7.822, "beta": 101.4}, "sites": [["La", "4e", 0.1552, 0.2275, 0.4027], ["Ta", "4e", 0.3329, 0.7344, 0.197], ["O", "4e", 0.1183, 0.5171, 0.1686], ["O", "4e", 0.1649, -0.01, 0.1368], ["O", "4e", 0.332, 0.6662, 0.9479], ["O", "4e", 0.4474, 0.083, 0.7894]], "relaxed_in": "r²SCAN", "starting_structure": "a measured one from the Crystallography Open Database"}, "values": {"host_band_gap_eV": 6.18, "stable_charges": [5, 3, 1, 0], "further_charges_may_be_stable": true, "transition_levels": [{"charges": "+5/+3", "above_valence_band_eV": 4.55, "below_conduction_band_eV": 1.63}, {"charges": "+3/+1", "above_valence_band_eV": 5.15, "below_conduction_band_eV": 1.03}, {"charges": "+1/0", "above_valence_band_eV": null, "below_conduction_band_eV": null}]}, "ground_state": {"method": "r²SCAN", "program": "our DFT code", "energy_above_hull_meV_per_atom": 0, "magnetic_order": "none"}, "notes_on_the_results": {"notes": ["As the Fermi level rises through the gap, the defect's charge goes from +5 to +3, then +1, then 0. (+5/+3) lies 4.55 eV above the valence-band top and 1.63 eV below the conduction-band bottom. It takes more than one electron at once (negative U), and there the charge +4 lies 0.10 eV higher. (+3/+1) lies 5.15 eV above the valence-band top and 1.03 eV below the conduction-band bottom. It takes more than one electron at once, but there the charge +2 lies 0.09 eV higher, so near that a negative U isn't shown. (+1/0) isn't settled: at a charge of 0, its electron might trap itself in so polar a crystal, and no distortion that would trap it was calculated. It isn't known whether the defect can turn negative.", "Counting from the valence-band top, the study from r²SCAN's energies, in HSE06's gap of 5.0 eV, has (+5/+3) at 3.90 eV; (+3/+2) at 4.18 eV; (+2/+1) at 4.21 eV; (+1/0) not settled. That puts (+5/+3) 1.13 eV, (+3/+2) 0.85 eV and (+2/+1) 0.81 eV below HSE06's conduction-band bottom.", "At a charge of +3, it has 6 O at 2.01 to 2.20 Å. At a charge of +1, it has 7 O at 2.12 to 2.36 Å. At a charge of +5, it has 6 O at 1.93 to 2.11 Å, and one La atom has moved 1.3 Å away from it.", "At a charge of +5, DD-RSH-CAM leaves a force of 1.0 eV/Å, net of any in the perfect cell, on an atom, so that state might gain up to some tenths of an eV by relaxing.", "Where Ta has a partly filled d or f shell, its levels are less sure, since its structures and spins come from semilocal functionals, and a hybrid too can misplace such a shell. At a charge of +5 the correction for the cell's size is 2.3 eV. It takes the charge as a point, and hasn't been tested here at so high a charge, so what rests on that state is less sure than usual."]}, "run_times": {"this_property": ["Our DFT code, r²SCAN DFPT permittivity and Born charges with their ground state (24 atoms, 32 k-points, further k-points of its own for the field's response): 34 s on 16 vCPUs (AMD EPYC).", "Our DFT code, RPA@r²SCAN dielectric matrix at one q-point with its ground state (24 atoms, 2 k-points, 1,368 empty bands, 150 eV screening cutoff): 27 s on 16 vCPUs (AMD EPYC).", "Our DFT code, DD-RSH-CAM single point (24 atoms, 18 k-points): 78 s on 16 vCPUs (AMD EPYC).", "Our DFT code, DD-RSH-CAM's screened stand-in single point with band energies (24 atoms, 18 k-points, bands at 5 k-points): 2.9 min on 16 vCPUs (Intel Xeon).", "Our DFT code, r²SCAN single point (24 atoms, 32 k-points): 9 s on 4 vCPUs (AMD EPYC 9R45).", "Our DFT code, HSE06 single point with band energies (24 atoms, 18 k-points, bands at 5 k-points): 2.4 min on 16 vCPUs (AMD EPYC).", "Our DFT code, r²SCAN single point with band energies (24 atoms, 54 k-points, bands at 4 k-points): 18 s on 4 vCPUs (Intel Xeon Platinum 8488C).", "Our DFT code, r²SCAN DFPT Γ-point phonons, permittivity and Born charges with their ground state (24 atoms, 32 k-points, further k-points of its own for the field's response): 7.3 min on 4 vCPUs (Intel Xeon Platinum 8488C).", "Our DFT code, r²SCAN DFPT Γ-point phonons with their ground state (24 atoms, 120 k-points): 90 s on 16 vCPUs (AMD EPYC).", "pydefect, finite-size charge corrections, 23 runs: 2 to 3 s each on 4 vCPUs (AMD EPYC), summing to 49 s.", "Its runs, timed or not, include those on the perfect crystal, and the semilocal search for the defect's structures."]}}